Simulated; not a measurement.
{"formula": "Na2Te2O7", "space_group": "Imma", "property": "Bader charges", "method": {"name": "r²SCAN, with Bader's analysis of the density", "program": "our DFT code", "known_error": "In our tests on over 100 crystals, our DFT code's and VASP's mean charges of an element differed by 0.01 e in the median, and by about 0.3 e at most, in perchlorates, where our DFT code's match a calculation with all the electrons."}, "notes": ["Sites are numbered by element in the order of the structure's list, and are given only where an element's atoms differ by 0.05 e or more.", "A Bader charge is not an oxidation state: in a salt it's usually smaller, and in an alloy it also counts how the atoms share the space.", "Our own script averages the atoms' charges, and gives any maximum of the density on a bond between two like atoms of a non-metal or metalloid to those atoms.", "The values leave out spin–orbit coupling.", "The remaining notes are on the crystal's structure and ground state.", "The gap in r²SCAN is typically 20 to 30% too narrow, by our tests."], "values": {"mean_charges_e": {"Na": 0.9, "Te": 3.47, "O": -1.25}, "charges_of_unlike_sites_e": {"Te1": 3.41, "Te2": 3.52}, "mean_basin_volumes_Å3": {"Na": 8.6, "Te": 8.6, "O": 14.7}}, "structure": {"cell": {"a": 7.251, "b": 10.124, "c": 7.46}, "sites": [["Na", "4a", 0, 0, 0], ["Na", "4c", 0.25, 0.25, 0.25], ["Te", "4b", 0, 0, 0.5], ["Te", "4d", 0.25, 0.25, 0.75], ["O", "4e", 0, 0.25, 0.8406], ["O", "8h", 0, 0.0815, 0.2816], ["O", "16j", 0.2069, 0.1208, 0.5689]], "relaxed_in": "r²SCAN", "starting_structure": "a calculated one from the Materials Project"}, "ground_state": {"method": "r²SCAN", "program": "our DFT code", "energy_above_hull_meV_per_atom": 0, "magnetic_order": "none"}, "run_times": {"this_property": ["Our DFT code, r²SCAN single point with Bader charges (22 atoms, 5×5×5 k-mesh): 28 s on 4 vCPUs (AMD EPYC)."]}}